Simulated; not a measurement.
{"formula": "Bi2MnTe4", "space_group": "R-3m", "property": "a first look at the phonon spectrum and its stability", "method": {"name": "harmonic phonons in a learned potential, starting from the crystal as relaxed in r²SCAN+rVV10", "program": "the learned potential PET-OMat", "settings": {"potential": "PET-OMat"}, "run_in": "PET-OMat", "by_quantity": ["highest phonon at Γ without LO–TO splitting: PET-OMat, harmonic, on a structure that the potential relaxed and DFT didn't"], "in_general": "The potential, and not DFT, relaxes the crystal. Force constants come from moving each atom in a supercell. A potential has no electric fields or spins, so the LO–TO splitting is missing. In PET-MAD, 14 of 217 non-magnetic crystals known at room temperature have imaginary modes, and nine in ten of the stable ones' entropies lie within 8% of measured ones (CRC Handbook; Robie and Hemingway, 1995). The potential gives the forces, and no DFT is run. Our own scripts relax the crystal, and find the force constants and frequencies at the calculated wavevectors. phonopy interpolates, and the scripts sum over its modes.", "caveats": ["The potential has no electric fields, so a polar insulator's LO–TO splitting is missing, and the top of its spectrum may be too low. PET-OMat learned no dispersion forces, so the low modes that move whole layers, chains or molecules are unsure."]}, "notes": ["Dispersion: every mode's frequency in cm⁻¹ along three lines from Γ, in the reciprocal axes of the conventional cell, up to the wave that doubles the primitive cell. A point with * is interpolated."], "caution": "Some of these results are doubtful; see the notes after them.", "structure": {"cell": {"a": 4.311, "c": 41.716}, "sites": [["Bi", "6c", 0, 0, 0.4217], ["Mn", "3a", 0, 0, 0], ["Te", "6c", 0, 0, 0.1299], ["Te", "6c", 0, 0, 0.2963]], "relaxed_in": "r²SCAN+rVV10", "starting_structure": "a measured one from the Crystallography Open Database"}, "values": {"has_no_imaginary_phonon_by_a_learned_potential": null, "lowest_optical_phonon_at_Γ_(negative_if_imaginary)_by_a_learned_potential_in_cm⁻¹": 21, "highest_phonon_at_Γ_without_the_LO_shift_by_a_learned_potential_in_cm⁻¹": 143, "lowest_phonon_among_the_waves_that_double_the_cell_(negative_if_imaginary)_by_a_learned_potential_in_cm⁻¹": -4, "most_imaginary_phonon_(negative_or_0_if_there_is_none)_by_a_learned_potential_in_cm⁻¹": null, "top_of_the_phonon_spectrum_by_a_learned_potential_in_cm⁻¹": 147, "mean_phonon_frequency_by_a_learned_potential_in_cm⁻¹": null, "ratio_of_the_lowest_phonon_gap's_upper_edge_to_its_lower_(1_if_there_is_no_gap)_by_a_learned_potential": null, "zero-point_energy_by_a_learned_potential_in_meV_per_atom": null, "vibrational_entropy_at_298_K_by_a_learned_potential_in_J/(K·mol_of_atoms)": null, "harmonic_heat_capacity_at_298_K_by_a_learned_potential_in_J/(K·mol_of_atoms)": null}, "notes_on_the_results": {"notes": ["Harmonic phonons in the learned potential PET-OMat, which learned PBE, from moving each atom in a supercell at least 17 Å across. The potential itself relaxed the crystal, to 34.96 Å³ per atom (9% more than in r²SCAN+rVV10, with c 6% longer), and every value here is for that structure, which DFT didn't relax. The potential has no electric fields, so a polar insulator's LO–TO splitting is missing, and the top of its spectrum may be too low. PET-OMat learned no dispersion forces, so the low modes that move whole layers, chains or molecules are unsure. PET-OMat takes no spins as input, and learned mostly from parallel ones.", "Structure as PET-OMat, and not DFT, relaxed it: {\"group\": \"R-3m\", \"cell\": {\"a\": 4.369, \"c\": 44.415}, \"sites\": [[\"Bi\", \"6c\", 0, 0, 0.4161], [\"Mn\", \"3a\", 0, 0, 0], [\"Te\", \"6c\", 0, 0, 0.1216], [\"Te\", \"6c\", 0, 0, 0.2988]]} Neighbours: Bi has 6 Te (3 at 3.06 and 3 at 3.31 Å) [BiTe₆ octahedron, angles 83 to 93°]. Mn has 6 Te at 2.95 Å [MnTe₆ octahedron, angles 85 to 95°]. Te1 has 3 Bi at 3.06 Å. Te2 has 3 Mn at 2.95 Å and 3 Bi at 3.31 Å.", "Stability: not settled. The lowest mode is 4i cm⁻¹ at q = (0, 0, 3/2). That is within the calculation's noise of zero. It has 51% of its kinetic energy on Te and 44% on Bi, and moves the atoms mostly perpendicular to c. Here q is in the reciprocal axes of the conventional cell.", "At Γ the optical modes are at 21 (×2), 43, 50 (×2), 58 (×2), 85 (×2), 86, 105 (×2), 114, 115 (×2), 128, 141 and 143 cm⁻¹. The whole spectrum's top is 147 cm⁻¹.", "On the zone's boundary, where a wave doubles the cell, the lowest mode at each point is 4i cm⁻¹ at q = (0, 0, 3/2), 35 cm⁻¹ at q = (1/2, 0, 1/2) and 35 cm⁻¹ at q = (0, 1/2, 1).", "The following don't count as values, since they need every mode to be real, which is in doubt. With every imaginary mode taken as a real one of the same size, the sums over the zone give a mean frequency of 80 cm⁻¹, a zero-point energy of 14.9 meV per atom, and at 298 K an entropy of 51.2 and a heat capacity of 24.6 J/(K·mol of atoms).", "Along (ζ, 0, 0), ζ = 0: 0 (×3), 21 (×2), 43, 50 (×2), 58 (×2), 85 (×2), 86, 105 (×2), 114, 115 (×2), 128, 141, 143; ζ = 3/8*: 34 (×2), 39 (×2), 53, 56, 57, 66, 68, 76, 84, 84, 91, 97, 100, 106, 110, 112, 119, 126, 142; ζ = 3/4: 27, 29, 33, 34, 50, 51, 53, 64, 66, 80, 80, 85, 94, 97, 102, 104, 112, 115, 126, 128, 137; ζ = 1*: 4i (×2), 10, 22 (×2), 39, 50 (×2), 57 (×2), 85 (×2), 90, 105 (×2), 111, 114 (×2), 133, 139, 146; ζ = 9/8*: 16, 16, 26, 27, 36, 37, 51, 60, 63, 70, 86, 87, 96, 103, 104, 108, 109, 113, 127, 135, 141; ζ = 3/2: 35, 36, 40, 41, 55, 58, 59, 67, 71, 76, 81, 84, 95, 97, 99, 108, 108, 110, 119, 124, 139.", "Along (ζ, ζ, 0), ζ = 0: as above; ζ = 1/6*: 30, 32, 39, 39, 45, 53, 61, 70, 74, 75, 77, 87, 94, 99, 99, 102, 105, 117, 125, 125, 134; ζ = 1/4: 35, 39, 48, 50, 54, 55, 68, 68, 74, 78, 86 (×2), 91, 97, 98, 106, 108, 116, 116, 122, 128; ζ = 1/3*: 39, 40, 52, 54, 56, 56, 64, 64, 72, 87, 87, 90, 91 (×2), 99, 107, 107, 113, 114, 124, 125; ζ = 1/2: 35, 36, 40, 41, 55, 58, 59, 67, 71, 76, 81, 84, 95, 97, 99, 108, 108, 110, 119, 124, 139.", "Along (0, 0, ζ), ζ = 0: as above; ζ = 3/8*: 2i (×2), 4, 21 (×2), 42, 50 (×2), 57 (×2), 85 (×2), 86, 105 (×2), 113, 115 (×2), 129, 140, 144; ζ = 3/4*: 3i (×2), 8, 22 (×2), 41, 50 (×2), 57 (×2), 85 (×2), 88, 105 (×2), 112, 114 (×2), 132, 139, 145; ζ = 9/8*: 4i (×2), 11, 22 (×2), 39, 50 (×2), 57 (×2), 85 (×2), 90, 105 (×2), 110, 114 (×2), 134, 138, 146; ζ = 3/2: 4i (×2), 12, 22 (×2), 38, 50 (×2), 57 (×2), 85 (×2), 91, 105 (×2), 110, 114 (×2), 135, 137, 147."], "on_the_method": {"caveats": ["Stability: not settled.", "The following don't count as values, since they need every mode to be real, which is in doubt. With every imaginary mode taken as a real one of the same size, the sums over the zone give a mean frequency of 80 cm⁻¹, a zero-point energy of 14.9 meV per atom, and at 298 K an entropy of 51.2 and a heat capacity of 24.6 J/(K·mol of atoms)."]}}, "run_times": {"this_calculation": ["The learned potential PET-OMat, relaxation, and finite-displacement phonons in a supercell (224 atoms, 42 displacements): 37 s on 4 vCPUs (AMD EPYC).", "phonopy, phonon spectrum and thermal properties from given force constants (7 atoms): 2 s on 4 vCPUs (Intel Xeon).", "phonopy, phonon dispersion from given force constants (7 atoms): 1 s on 4 vCPUs (Intel Xeon).", "Together these used 2.7 vCPU-minutes."]}}